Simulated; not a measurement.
{"formula": "Ca2RhBi2", "space_group": "C2/m", "property": "relaxed structure and formation energy", "method": {"name": "r²SCAN+rVV10", "program": "dft"}, "notes": ["A learned potential took the relaxation's first steps, and DFT finished it. No distortion of lower symmetry was looked for, except any that an order of spins or orbitals brings, so the crystal may be unstable against one.", "The values with spin–orbit coupling rest on a further run, with no atom moved. All the others leave it out. In our tests on four compounds of Pb, formation energies lay 0.12 eV per atom below measured enthalpies on average without the coupling, and 0.03 below with it.", "The hull is built from a list of measured and predicted phases of these elements, in the same method. Most of those were relaxed by a learned potential and then loosely by DFT, which in a few left the potential's cell as it was.", "In our tests the cohesive energies of 22 transition metals missed by 0.4 eV per atom on average, and a compound carries its elements' errors in proportion.", "Without spin–orbit coupling, which lowers free atoms of Tl, Pb, Bi and Po, the cohesive energy is too high.", "The states at the Fermi level are averaged over about 0.1 eV.", "A label such as Ca1 counts that element's sites, in the structure's order.", "The formation energy is relative to fcc Ca, fcc Rh and rhombohedral Bi.", "Our list of phases has no other structure of this formula, so none was compared."], "structure": {"cell": {"a": 11.235, "b": 4.655, "c": 11.372, "beta": 116.59}, "sites": [["Ca", "4i", 0.0033, 0, 0.3368], ["Ca", "4i", 0.1813, 0, 0.1221], ["Rh", "4i", 0.2807, 0, 0.6599], ["Bi", "4i", 0.3398, 0, 0.4435], ["Bi", "4i", 0.4754, 0, 0.1273]], "relaxed_in": "r²SCAN+rVV10", "before_relaxation": {"source": "a calculated one from the Alexandria database", "space_group": "C2/m", "cell": {"a": 11.39, "b": 4.676, "c": 11.601, "beta": 116.68}, "sites": [["Ca", "4i", 0.0007, 0, 0.3353], ["Ca", "4i", 0.1804, 0, 0.1238], ["Rh", "4i", 0.2834, 0, 0.6629], ["Bi", "4i", 0.3387, 0, 0.445], ["Bi", "4i", 0.4723, 0, 0.1265]]}}, "values": {"formation_energy_eV_per_atom": -0.728, "energy_above_hull_meV_per_atom": 71, "cohesive_energy_eV_per_atom": 3.8, "band_gap_eV": 0.0, "states_at_fermi_level_per_eV_per_atom": 0.58, "unenhanced_sommerfeld_coefficient_mJ_per_K2_per_mol_of_atoms": 1.36, "density_g_per_cm3": 7.51, "volume_Å3_per_atom": 26.59, "magnetic_order": "none", "formation_energy_with_spin_orbit_eV_per_atom": -0.699, "band_gap_with_spin_orbit_eV": 0.0, "states_at_fermi_level_with_spin_orbit_per_eV_per_atom": 0.59, "dimensions_of_bonding": 3, "is_polar": false, "nearest_neighbours_Å": {"Rh–Bi": 2.68, "Ca–Rh": 3.21, "Ca–Bi": 3.24}, "neighbours": {"Ca1": "4 Rh (1 at 3.21, 2 at 3.35 and 1 at 3.60 Å), 7 Bi at 3.24 to 3.50 Å and 2 Ca at 3.75 and 3.79 Å", "Ca2": "6 Bi at 3.27 to 3.48 Å, 2 Rh at 3.29 Å and 2 Ca at 3.77 and 3.79 Å", "Rh": "4 Bi (2 at 2.68, 1 at 2.73 and 1 at 2.82 Å) and 6 Ca at 3.21 to 3.60 Å", "Bi1": "3 Rh (2 at 2.68 and 1 at 2.82 Å), 1 Bi at 3.24 Å and 6 Ca at 3.27 to 3.50 Å", "Bi2": "1 Rh at 2.73 Å, 1 Bi at 3.18 Å and 7 Ca at 3.24 to 3.48 Å"}, "lowest_mixture_of_other_formulas": [{"formula": "Ca5Bi4", "space_group": "Cmce", "share_of_atoms": 0.514, "formation_energy_eV_per_atom": -1.022, "structure_is_from": "our own calculations"}, {"formula": "Ca4Rh7Bi6", "space_group": "Im-3m", "share_of_atoms": 0.486, "formation_energy_eV_per_atom": -0.564, "structure_is_from": "Alexandria"}], "energy_above_that_mixture_meV_per_atom": 71}, "notes_on_the_results": {"notes": ["No lower state came from starting with parallel or opposed spins."], "on_the_method": {"known_error": "On compounds with a large volume per atom in our tests, it missed measured formation enthalpies by 0.06 eV per atom and volumes by 1.7% on average. Its competing phases and elements may have used any of our builds. Put on one zero, their energies agreed within 0.13 meV per atom in nine of ten, but about one magnetic run in fifty ended in another state."}}, "run_times": {"relaxation_and_ground_state": ["The learned potential PET-MAD, first guess at the structure, which DFT may not use (10 atoms): 15 s on 4 vCPUs (AMD EPYC).", "r²SCAN+rVV10 single point, 2 runs (10 atoms): 15 s (128 k-points, light settings) and 30 s (40 k-points, spin-polarised) on 4 vCPUs (AMD EPYC).", "r²SCAN+rVV10 single point, 10 runs: from 6 s (10 atoms, 162 k-points, light settings) to 19 s (20 atoms, 64 k-points, spin-polarised, light settings) on 16 vCPUs (AMD EPYC), summing to 2.0 min.", "r²SCAN+rVV10 relaxation (10 atoms, 144 k-points, 6 steps): 16 s on 16 vCPUs (AMD EPYC).", "r²SCAN+rVV10 single point with band energies (10 atoms, 200 k-points, bands at 278 k-points): 26 s on 16 vCPUs (AMD EPYC).", "r²SCAN+rVV10 single point with density of states (10 atoms, 100 k-points, 800-point k-mesh for the density of states): 19 s on 16 vCPUs (AMD EPYC).", "r²SCAN+rVV10+SOC single point with density of states (10 atoms, 100 k-points, 800-point k-mesh for the density of states): 66 s on 16 vCPUs (AMD EPYC).", "Together these used 70 vCPU-minutes."]}}